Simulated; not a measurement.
{"formula": "Ba2V3F10", "space_group": "C2/m", "property": "magnetic ground state among collinear orders", "method": {"name": "r²SCAN+U (U = 1 eV on V)", "program": "dft", "known_error": "On oxides and halides with a U in our tests, it told rightly whether a magnet has a net moment or is an antiferromagnet in 158 of 184, missed measured ordered moments by 0.3 μB on average, and gave an order to 10 of 11 that really have none. Its competing phases and elements may have used any of our builds. Put on one zero, their energies agreed within 0.13 meV per atom in nine of ten, but about one magnetic run in fifty ended in another state."}, "notes": ["The moments are spins alone, and a site's is that within a sphere whose radius is about 0.4 of its atom's shortest bond.", "A label such as V1 counts that element's sites, in the structure's order.", "In our tests on five chlorides and bromides, the gap in r²SCAN with a U was up to 1.5 eV too narrow. We have tested no fluoride, whose gap may be several eV too narrow."], "caution": "Some of these results are doubtful; see the notes after them.", "structure": {"cell": {"a": 18.862, "b": 6.108, "c": 7.894, "beta": 111.04}, "sites": [["Ba", "4i", 0.1144, 0, 0.7184], ["Ba", "4i", 0.2191, 0, 0.3205], ["V", "4g", 0, 0.2432, 0], ["V", "4i", 0.3209, 0, 0.9775], ["V", "4i", 0.4262, 0, 0.5362], ["F", "4e", 0.25, 0.25, 0], ["F", "4h", 0, 0.2599, 0.5], ["F", "4i", 0.0141, 0, 0.1913], ["F", "4i", 0.2604, 0, 0.7059], ["F", "4i", 0.3674, 0, 0.2574], ["F", "4i", 0.483, 0, 0.8145], ["F", "8j", 0.1144, 0.232, 0.035], ["F", "8j", 0.1511, 0.2586, 0.4766]], "relaxed_in": "r²SCAN+U (U = 1 eV on V)", "starting_structure": "a calculated one from the Alexandria database"}, "values": {"magnetic_order": "antiferromagnetic", "kind_of_order_is_decided_in_this_method": true, "net_moment_μB_per_formula_unit": 0.0, "site_moments_μB": {"V1": [2.25, -2.25], "V2": [2.22, -2.22], "V3": [2.23, -2.23]}, "list_of_orders": [{"order": "the ground state's order (spins opposed in all of the V1–V1 pairs at 3.02 Å, all at 3.14 Å, half of the V1–V2 pairs at 3.68 Å, all of the V2–V3 pairs at 4.14 Å and all of the V2–V2 pairs at 4.18 Å)", "energy_meV_per_magnetic_atom": -24}, {"order": "spins opposed in all of the V1–V1 pairs at 3.02 Å, all at 3.14 Å, half of the V1–V2 pairs at 3.68 Å, none of the V2–V3 pairs at 4.14 Å and all of the V2–V2 pairs at 4.18 Å", "energy_meV_per_magnetic_atom": -21}, {"order": "spins opposed in all of the V1–V1 pairs at 3.02 Å, all at 3.14 Å, half of the V1–V2 pairs at 3.68 Å, all of the V2–V3 pairs at 4.14 Å and none of the V2–V2 pairs at 4.18 Å", "energy_meV_per_magnetic_atom": -21}, {"order": "parallel spins", "energy_meV_per_magnetic_atom": 0}]}, "ground_state": {"method": "r²SCAN+U", "program": "dft", "energy_above_hull_meV_per_atom": 0}, "notes_on_the_results": {"notes": ["By their coarse meshes of k-points, the list's energies can be several meV off.", "Spins are opposed in all of the V1–V1 pairs at 2.97 Å and in all of the V3–V3 pairs at 3.04 Å. The pairs that F bridges at over 140° are V–F–V at 4.14 Å (173°) and 4.16 Å (180°), all opposed.", "This is the lowest state found from 44 collinear starts. The list's distances and energies, per V, are from rougher runs with fewer k-points, on the structure relaxed from parallel spins. With the two compared states relaxed and with the full k-points, this state lies 28 meV per V below parallel spins. The list leaves out further states, from −19.1 up."]}}